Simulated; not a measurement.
{"formula": "ZrMo2O8", "space_group": "C2/c", "property": "Seebeck coefficient against doping and temperature", "of": {"carriers": "holes"}, "method": {"name": "Boltzmann equation at a constant relaxation time, on HSE06's bands with spin–orbit coupling, as our own script fitted them to its levels and r²SCAN's", "program": "The DFT code and BoltzTraP2 26.3.1"}, "notes": ["BoltzTraP2 interpolated the bands from 165 k-points that symmetry leaves distinct, and misses further points near the edges by about 2 meV.", "Each mass is that of one parabolic band with as many holes and the same conductivity or Seebeck coefficient.", "The values without an axis are for grains of all orientations side by side. In so low a symmetry the axes are the conductivity's principal ones, which are found anew at each doping and temperature.", "While one sign of carrier conducts, the coefficient depends on how the relaxation time changes with energy, and not on its length. The second set of values has scattering in proportion to the density of states, which in doped crystals missed measurements by more, nearly always falling short, and sometimes had the wrong sign.", "Doping only moves the Fermi level in the static crystal's bands, which is crude at 10²¹ per cm³. Phonon drag and polarons are left out, and whether the crystal can be so doped or so heated isn't calculated.", "The remaining notes are on the crystal's structure and ground state.", "In a wide-gap oxide of Ti, V, Nb, Ta, Mo or W, the gap in r²SCAN is typically 0 to 15% below the measured edge of absorption, by our tests."], "caution": "Some of these results are doubtful; see the notes after them.", "structure": {"cell": {"a": 11.479, "b": 7.92, "c": 7.48, "beta": 122.27}, "sites": [["Zr", "4e", 0, 0.0198, 0.25], ["Mo", "8f", 0.2171, 0.2782, 0.7584], ["O", "8f", 0.0938, 0.1135, 0.5805], ["O", "8f", 0.1323, 0.4619, 0.6656], ["O", "8f", 0.1465, 0.2035, 0.2871], ["O", "8f", 0.1537, 0.1645, 0.9384]], "relaxed_in": "r²SCAN", "starting_structure": "a measured one from the Crystallography Open Database"}, "values": {"net_doping_per_cm3": [1e+18, 1e+19, 1e+20, 1e+21], "seebeck_coefficient_microvolt_per_K": {"300 K": [700, 502, 310, 143], "600 K": [797, 599, 401, 209], "900 K": [839, 640, 442, 246]}, "seebeck_coefficient_with_scattering_by_density_of_states_microvolt_per_K": {"300 K": [576, 379, 190, 51], "600 K": [711, 513, 316, 136], "900 K": [777, 579, 381, 191]}, "seebeck_coefficient_by_axis_microvolt_per_K": {"best conducting": {"300 K": [699, 502, 309, 139], "600 K": [796, 598, 400, 208], "900 K": [838, 640, 442, 246]}, "second": {"300 K": [681, 483, 293, 134], "600 K": [789, 591, 393, 203], "900 K": [837, 638, 440, 245]}, "third": {"300 K": [733, 535, 341, 161], "600 K": [810, 612, 414, 218], "900 K": [842, 644, 445, 247]}}, "conductivity_over_relaxation_time_1e18_per_ohm_m_s": {"300 K": [0.0087, 0.087, 0.84, 6.6], "600 K": [0.005, 0.05, 0.49, 4.4], "900 K": [0.0035, 0.035, 0.35, 3.3]}, "conductivity_over_relaxation_time_by_axis_1e18_per_ohm_m_s": {"best conducting": {"300 K": [0.012, 0.12, 1.1, 8.8], "600 K": [0.0066, 0.066, 0.65, 5.8], "900 K": [0.0047, 0.047, 0.46, 4.3]}, "second": {"300 K": [0.0092, 0.091, 0.86, 6.2], "600 K": [0.0047, 0.047, 0.47, 4.1], "900 K": [0.0033, 0.033, 0.33, 3.0]}, "third": {"300 K": [0.0053, 0.053, 0.52, 4.8], "600 K": [0.0037, 0.036, 0.36, 3.4], "900 K": [0.0027, 0.027, 0.27, 2.5]}}, "fermi_level_below_the_valence_band_top_eV": {"300 K": [-0.14, -0.08, -0.02, 0.06], "600 K": [-0.36, -0.24, -0.12, 0.01], "900 K": [-0.6, -0.42, -0.24, -0.06]}, "conductivity_mass_in_electron_masses": {"300 K": [3.2, 3.3, 3.4, 4.3], "600 K": [5.6, 5.6, 5.7, 6.4], "900 K": [7.9, 7.9, 8.0, 8.6]}, "seebeck_mass_in_electron_masses": {"300 K": [4.9, 5.0, 5.1, 5.7], "600 K": [5.3, 5.3, 5.3, 5.2], "900 K": [4.8, 4.8, 4.8, 4.7]}, "highest_power_factor_over_relaxation_time_1e10_W_per_m_K2_s": {"300 K": 14, "600 K": 19, "900 K": 20}, "doping_at_that_power_factor_per_cm3": {"300 K": 8e+20, "600 K": 1e+21, "900 K": 1e+21}, "seebeck_coefficient_at_that_power_factor_microvolt_per_K": {"300 K": 160, "600 K": 209, "900 K": 246}, "gap_of_these_bands_eV": 4.35}, "ground_state": {"method": "r²SCAN", "program": "dft", "energy_above_hull_meV_per_atom": 0, "magnetic_order": "none"}, "notes_on_the_results": {"notes": ["The bands are r²SCAN's, corrected by a fit to HSE06's own levels at 37 k-points. Near the edges the fit misses a point that is left out of it by about 6 meV, on average.", "The bands have a gap of 4.35 eV, against a gap of 3.32 eV in r²SCAN with spin–orbit coupling.", "Within 0.3 eV of their top, the valence bands have maxima at the zone-boundary point k = (1, 0, 0) (one valley), at a point near k = (0.17, 0, 0.38) (2 valleys, 0.04 eV lower), at the zone-boundary point k = (0, 0, 0.5) (one valley, 0.05 eV lower), at Γ (one valley, 0.16 eV lower) and further off at other points. Here k is in the reciprocal axes of the conventional cell. Valleys with a barrier of under 15 meV between them count as one.", "The highest power factor is sought among the dopings of 10¹⁷ to 10²¹ per cm³ that give the coefficient the carriers' own sign, and leave the Fermi level within 0.5 eV of the gap. At 600 and 900 K it is still rising at one of those limits."], "on_the_method": {"known_error": "In our only tests with gaps over 1 eV in r²SCAN, on three oxides and TiCoSb, whose gaps reach 2.2 eV, it fell short of all 14 measured coefficients, typically by a third."}}, "run_times": {"this_property": ["r²SCAN+SOC single point with band energies, 5 runs (22 atoms, 36 k-points): from 15 s (bands at 7 k-points) to 53 s (bands at 76 k-points) on 16 vCPUs (AMD EPYC), summing to 2.8 min.", "Gaussian-process model of a hybrid's correction to the bands, 3 runs: 1 to 2 s each on 4 vCPUs (AMD EPYC), summing to 4 s.", "HSE06+SOC single point with band energies, 3 runs (22 atoms, 16 k-points, light settings): from 2.0 min (bands at 9 k-points) to 2.2 min (bands at 12 k-points) on 32 vCPUs (AMD EPYC), summing to 6.5 min.", "BoltzTraP2, band interpolation and Boltzmann transport (22 atoms, 20 bands, 165 irreducible k-points): 4 s on 4 vCPUs (AMD EPYC).", "BoltzTraP2, band interpolation and search for valleys (22 atoms, 20 bands, 165 irreducible k-points): 2 s on 4 vCPUs (AMD EPYC).", "Together these used 4.2 vCPU-hours."]}}